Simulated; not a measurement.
{"formula": "DyCoGe", "space_group": "Pnma", "property": "magnetic ground state among collinear orders", "method": {"name": "r²SCAN", "program": "our DFT code", "known_error": "On metals of V to Ni other than oxides and halides in our tests, it told rightly whether a magnet has a net moment or is an antiferromagnet in 82 of 96, made strong magnets' net moments 14% too large on average, and gave moments to 13 of 22 that have no magnetic order. Its competing phases and elements may have used one too. Put on one zero, their energies agreed within 0.13 meV per atom in nine of ten, but about one magnetic run in fifty ended in another state."}, "notes": ["The moments are spins alone, and a site's is that within a sphere whose radius is about 0.4 of its atom's shortest bond.", "A real form can lie above another if it is made at high pressure or temperature. DFT can also misrank two forms, as r²SCAN puts rutile above anatase, and hcp Co above bcc.", "Dy is calculated as trivalent, with its 4f electrons held in the core, so their moment and levels are left out. Its PAW file is pslibrary's, regenerated with an added f projector that was set by agreement with VASP.", "r²SCAN puts the magnetic metals Cr, Fe and Co too low in energy beside many of their compounds, so one that has been made can seem unstable, most of all where that element is among its competing phases.", "r²SCAN can give a metal moments that are too large, or that the real one lacks, and can choose the wrong order."], "caution": "Some of these results are doubtful; see the notes after them.", "structure": {"cell": {"a": 6.965, "b": 4.243, "c": 7.167}, "sites": [["Dy", "4c", 0.0151, 0.25, 0.2013], ["Co", "4c", 0.3458, 0.25, 0.9374], ["Ge", "4c", 0.204, 0.25, 0.6014]], "relaxed_in": "r²SCAN", "starting_structure": "a calculated one from the Materials Project"}, "values": {"magnetic_order_without_4f_moments": "antiferromagnetic", "kind_of_order_is_decided_in_this_method": true, "net_moment_without_4f_moments_μB_per_formula_unit": 0.0, "site_moments_without_4f_moments_μB": {"Dy": [0.05, -0.05], "Co": [1.32, -1.32]}, "list_of_orders": [{"order": "spins opposed in half of the Co–Co pairs at 3.21 Å, half at 4.34 Å, all at 4.36 Å and none at 5.71 Å", "energy_meV_per_magnetic_atom": -63}, {"order": "spins opposed in none of the Co–Co pairs at 3.21 Å, all at 4.34 Å, all at 4.36 Å and all at 5.71 Å", "energy_meV_per_magnetic_atom": -62}, {"order": "spins opposed in half of the Co–Co pairs at 3.21 Å, half at 4.34 Å, all at 4.36 Å and all at 5.71 Å", "energy_meV_per_magnetic_atom": -62}, {"order": "the ground state's order (spins opposed in half of the Co–Co pairs at 3.21 Å, half at 4.34 Å, none at 4.36 Å and none at 5.71 Å)", "energy_meV_per_magnetic_atom": -61}, {"order": "spins opposed in all of the Co–Co pairs at 3.21 Å, all at 4.34 Å, none at 4.36 Å and none at 5.71 Å", "energy_meV_per_magnetic_atom": -1.4}, {"order": "parallel spins", "energy_meV_per_magnetic_atom": 0}]}, "ground_state": {"method": "r²SCAN", "program": "our DFT code", "energy_above_hull_meV_per_atom": 17}, "notes_on_the_results": {"notes": ["By their coarse meshes of k-points, the list's energies can be several meV off.", "The crystal lies 17 meV per atom above another structure of this formula, one built by analogy with a form of CeCoGe, in space group P4/nmm.", "Spins are opposed in half of the Co–Co pairs at 3.15 Å and in all at 4.24 Å. The spins form (010) layers 2.1 Å apart, two up and two down.", "This is the lowest state found from 14 collinear starts. The list's distances and energies, per Co, are from rougher runs with fewer k-points, on the structure relaxed from parallel spins. With the two compared states relaxed and with the full k-points, this state lies 68 meV per Co below parallel spins. The order that is lowest in the list has no final run to set against this one, so the pattern of the opposed spins is in doubt. The list leaves out further states, from −61 up.", "By our own fit to the orders' energies, the couplings compete. So a non-collinear order, which this search leaves out, may be lower.", "In its magnetic order, a distortion strains the crystal by up to 0.4% and shifts atoms by up to 0.02 Å, which is averaged out in the structure that is given."]}}